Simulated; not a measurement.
{"formula": "Ag2MgSiS4", "space_group": "I-4", "property": "point defect", "of": {"defect": "Ag on Mg's site"}, "method": {"name": "DD-RSH-CAM supercell at one k-point, with the atoms held where r²SCAN left them after a search in PBEsol, and corrected for its size", "program": "VASP 6.6.1, with our DFT code for the band gap and the permittivities, and pydefect 0.10.1 for the correction"}, "notes": ["Charges from +3 to −3 were calculated, in a supercell of 48 atoms whose images lie 10.5 Å apart. There, at one mean-value k-point, away from Γ, VASP relaxed 22 defect structures with PBEsol, and then, with r²SCAN, the best at each charge that the defect held. A relaxation stops, often at its first step in the second functional, once it is predicted to gain under 4 meV more in the first or 8 meV in the second, and that gain is counted. One that runs out of steps may have up to 50 meV left. The size correction (after Kumagai and Oba) uses a static permittivity of 7.3 to 7.9 by axis.", "The remaining notes are on the crystal's structure and ground state.", "r²SCAN puts Cu's and Ag's filled d levels too high, so such a compound's gap is typically 0.6 to 1.1 eV too narrow, and can close."], "caution": "Some of these results are doubtful; see the notes after them.", "values": {"stable_charges": null, "transition_levels": null}, "structure": {"cell": {"a": 5.714, "c": 10.617}, "sites": [["Ag", "2a", 0, 0, 0], ["Ag", "2c", 0, 0.5, 0.25], ["Mg", "2b", 0, 0, 0.5], ["Si", "2d", 0, 0.5, 0.75], ["S", "8g", 0.2088, 0.276, 0.6348]], "relaxed_in": "r²SCAN", "starting_structure": "a calculated one from the Alexandria database"}, "ground_state": {"method": "r²SCAN", "program": "our DFT code", "energy_above_hull_meV_per_atom": 6, "magnetic_order": "none"}, "notes_on_the_results": {"notes": ["VASP then ran DD-RSH-CAM on five of the defect's structures and on the perfect cell, with the atoms held. Those are the states that were stable in r²SCAN or might become so, with any other spin that lay lowest in PBEsol but that neither of the two could hold, and the hybrid hasn't tested any other charge. The valence-band top is the perfect cell's highest level, moved by r²SCAN's step from its k-point to the true top, and the gap of 3.6 eV is DD-RSH-CAM's by our DFT code. DD-RSH-CAM's share of exact exchange falls from 100% at short range to 19% at long range, which is the inverse of the crystal's electronic permittivity, and is half way between at 0.4 Å.", "Its levels in DD-RSH-CAM aren't settled, since at a charge of +1 a carrier has a wide orbital, which in so small a cell gains up to 0.3 eV too much by exchange with itself.", "Counting from the valence-band top, the study from r²SCAN's energies, in HSE06's gap of 2.9 eV, has (0/−1) at 0.42 eV. That puts (0/−1) 2.51 eV below HSE06's conduction-band bottom. Not all of that study's levels are settled.", "These further numbers aren't settled. By DD-RSH-CAM's own states, at +3, +2, +1, 0 and −1, (+1/0) lies 0.26 eV above the valence-band top, and (0/−1) lies 0.83 eV above the valence-band top. The energy of a hole in a wide orbital depends on the cell. At its one k-point, the perfect crystal's highest filled level lies 0.02 eV below the valence-band top, and the hole gains up to 0.34 eV by exchange with itself."], "on_the_method": {"known_error": "This sort of defect wasn't checked systematically, but donors' levels deeper than 0.1 eV were 0.4 eV from measured ones on average, and anion vacancies' 0.2 eV."}}, "run_times": {"this_property": ["Our DFT code, r²SCAN DFPT permittivity and Born charges with their ground state (8 atoms, 5×5×5 k-mesh, further k-points of its own for the field's response): 17 s on 16 vCPUs (AMD EPYC).", "Our DFT code, RPA@r²SCAN dielectric matrix at one q-point with its ground state (8 atoms, 4 k-points, 723 empty bands, 150 eV screening cutoff): 13 s on 16 vCPUs (Intel Xeon).", "Our DFT code, DD-RSH-CAM single point (8 atoms, 4×4×4 k-mesh): 33 s on 16 vCPUs (Intel Xeon).", "Our DFT code, DD-RSH-CAM's screened stand-in single point with band energies (8 atoms, 4×4×4 k-mesh, bands at 1 k-point): 48 s on 16 vCPUs (Intel Xeon).", "Our DFT code, r²SCAN single point (8 atoms, 4×4×4 k-mesh): 7 s on 4 vCPUs (Intel Xeon).", "Our DFT code, HSE06 single point with band energies (8 atoms, 4×4×4 k-mesh, bands at 1 k-point): 26 s on 16 vCPUs (Intel Xeon).", "Our DFT code, r²SCAN single point with band energies (8 atoms, 5×5×5 k-mesh, bands at 4 k-points): 6 s on 4 vCPUs (Intel Xeon).", "Our DFT code, r²SCAN DFPT Γ-point phonons, permittivity and Born charges with their ground state (8 atoms, 5×5×5 k-mesh, further k-points of its own for the field's response): 38 s on 16 vCPUs (Intel Xeon).", "pydefect, finite-size charge corrections, 35 runs: 2 to 3 s each on 4 vCPUs (AMD EPYC), summing to 96 s.", "Its runs, timed or not, include those on the perfect crystal, and the semilocal search for the defect's structures."]}}